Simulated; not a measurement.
{"formula": "BaPd2Ga2", "space_group": "I4/mmm", "property": "orbital make-up of the electronic states", "method": {"name": "r²SCAN, with Löwdin's projections of the states", "program": "our DFT code", "known_error": "In our tests on 61 crystals, our DFT code and VASP agreed within 0.05 eV on a centre and 1 point on a share nine times in ten, but another choice of orbitals often changes a share by 10 to 60% of itself, and typically moves a centre by 0.1 eV, or by 0.3 for an early metal's d and 0.7 for a metal's p."}, "notes": ["Our DFT code projects the states on free atoms' orbitals, made orthogonal by Löwdin's method, and our own script averages over energy, so counts and shares are approximate.", "A shell's centre is the mean energy of the middle 80% of its filled states, over all its element's atoms, and its marks are the means around their 10% and 90% points. Its count includes its share of the bonds, so a formally empty shell has one too.", "Energies are from the Fermi level, and states are counted down to −12 eV, or −17 for Ba 5p, Ga 4s and Ga 4p. A shell may have gaps between its marks, so its centre is a mean and needn't be a level. Weight in a distant band can pull a mark far out, and the centre too.", "Densities of states are of both spins, and are converged to about 5%, except beside narrow peaks and in dips. Those at the Fermi level are averaged over about 0.1 eV, so beside a steep edge they take in its tail.", "The rest of the states lies in shells that aren't named, such as most elements' outer s, or in no orbital, as between the atoms. Most metals' empty p shells aren't projected on, so their neighbours' counts and shares take in part of that weight.", "The empty d shell of Ba is projected on for the shares, and not for the counts.", "The d shell of Ba is wide enough to take in part of the neighbours' states, so its weight at the Fermi level can be too high.", "These states are calculated without spin–orbit coupling, which would split Ba 5p."], "values": {"filled_shells": {"Ba 5p": {"electrons_per_atom": 5.9, "centre_eV": -13.62, "lower_mark_eV": -13.8, "upper_mark_eV": -13.0}, "Pd 4d": {"electrons_per_atom": 9.3, "centre_eV": -3.29, "lower_mark_eV": -4.6, "upper_mark_eV": -2.2}, "Ga 4s": {"electrons_per_atom": 1.4, "centre_eV": -6.26, "lower_mark_eV": -7.7, "upper_mark_eV": -1.6}, "Ga 4p": {"electrons_per_atom": 2.2, "centre_eV": -2.44, "lower_mark_eV": -6.0, "upper_mark_eV": -0.3}}, "states_at_the_fermi_level_per_eV_per_atom": 0.52, "mean_states_per_eV_per_atom_in_ranges_from_the_fermi_level": {"−1.5 to 0 eV": 0.42, "−0.3 to 0 eV": 0.57, "0 to 0.3 eV": 0.46, "0 to 1.5 eV": 0.54}, "shares_at_the_fermi_level_percent": {"Ga 4p": 47, "Pd 4d": 20, "Ba 5d": 18, "Ga 4s": 5, "the rest": 9}, "states_at_the_fermi_level_per_eV_per_atom_of_its_element": {"Ba 5d": 0.48, "Pd 4d": 0.26, "Ga 4s": 0.071, "Ga 4p": 0.61}}, "structure": {"cell": {"a": 4.455, "c": 11.149}, "sites": [["Ba", "2a", 0, 0, 0], ["Pd", "4d", 0, 0.5, 0.25], ["Ga", "4e", 0, 0, 0.3542]], "relaxed_in": "r²SCAN", "starting_structure": "a calculated one from the Alexandria database"}, "ground_state": {"method": "r²SCAN", "program": "our DFT code", "energy_above_hull_meV_per_atom": 35, "magnetic_order": "none"}, "notes_on_the_results": {"notes": ["Within 1.5 eV of the Fermi level the density of states, per eV and atom and averaged over about 0.1 eV, is highest (0.67) at +0.85 eV. Within 1.5 eV of the Fermi level it is lowest (0.18) at −0.90 eV.", "The remaining notes are on the crystal's structure and ground state.", "The crystal lies 35 meV per atom above another structure of this formula, one built by analogy with a form of BaPt₂Ga₂, in space group P2_1/c."]}, "run_times": {"this_property": ["Our DFT code, r²SCAN single point with density of states, 2 runs (5 atoms, 9×9×9 k-mesh, 16×16×16 k-mesh for the density of states): 58 to 93 s each on 4 vCPUs (Intel Xeon).", "Of these, the runs added for the analysis of the shells (methods run: r²SCAN) used 6.2 vCPU-minutes.", "Of these, the runs added for the analysis of the Fermi level (methods run: r²SCAN) used 3.9 vCPU-minutes.", "A calculation may also rest on runs that weren't added for it."]}}